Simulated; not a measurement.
{"property": "segregation of a dopant, solute or vacancy to a planar fault", "host": "Cu", "host_structure": "fcc", "fault": "intrinsic stacking fault on (1 1 1)", "guest": "Rh on a site of Cu", "series": ["Guests on sites of Cu at the intrinsic stacking fault on (1 1 1) in fcc Cu"], "definition": "A segregation energy is that of the cell with the guest at a site, less that with it at the reference, 11.4 Å from the fault's middle. A negative one means that the fault binds the guest.", "method": "r²SCAN, with plane waves and PAW, in a fixed periodic cell of 132 sites, in which the faults lie 23 Å apart and the guest 8.8 Å from its images. The learned potential PET-MAD, which knows no charge, relaxed 15 starts, with the guest or its neighbours pushed off each site. r²SCAN relaxed every atom, from each ideal site, keeping each start's symmetry. The plane waves faded out smoothly about a cutoff of 450 eV, with Gaussian smearing of 0.2 eV, and energies are taken to zero width. It was relaxed on 4×4×1 k-points, and its energy is on 7×7×2. The DFT code's search for lower electronic states ran on each final structure, on the coarser mesh, and included magnetic ones. PBEsol and RPBE repeated the main sites as single points on r²SCAN's structures, at 360 and 360 eV. The structures were scaled by 0.997 for PBEsol and 1.027 for RPBE, which brings the pure host to that functional's own volume. There is no spin–orbit coupling, and no vibration or temperature. Neighbours are listed out to 3.08 Å, or to 1.22 times the nearest one's distance if that is more.", "known_errors": "No segregation energy has been checked directly. The changes that they imply in an intrinsic fault's energy missed their check against four measured alloys of Cu and Ag, with 5 to 10% of solute: all fell, as measured, but the median error was 75% (8 mJ/m²), and the three of Cu fell too far. Wider or longer cells, or denser k-meshes, moved the energies of ten substitutional solutes in nonmagnetic elemental metals by 0.005 eV (5%) on average, and at most by 0.02. Larger cells weren't tried in compounds. A search with three times the starts and no symmetry changed one of 13 cases drawn at random, none of them an interstitial, by over 0.01 eV. That was Ni in TiN, by 0.06, which can leave its site in several directions. A metal's expansion is an estimate, corrected by the finer mesh's stress and a guessed stiffness, and can differ by 0.05 Å from its relaxed structure's.", "segregation_energy_on_the_site_nearest_the_fault's_middle_eV": {"r2SCAN": 0.019, "PBEsol": 0.021, "RPBE": 0.021}, "agreement": "The methods agree on the sign. They span 0.002, or 10% of their mean size.", "lowest_site_near_the_fault": {"height_ang": -5.17, "segregation_energy_eV": {"r2SCAN": -0.011, "PBEsol": -0.01, "RPBE": -0.006}}, "sites": [{"height_ang": -1.04, "segregation_energy_eV": {"r2SCAN": 0.019, "PBEsol": 0.021, "RPBE": 0.021}, "r2SCAN": {"without_the_guest": {"stacking": "hexagonal", "neighbours_ang": "9 Cu at 2.529, 3 Cu at 2.535", "bader_charge_e": 0.0}, "neighbours_ang": "6 Cu at 2.557, 3 Cu at 2.562, 3 Cu at 2.573", "move_off_the_site_ang": 0.01, "bader_charge_e": -0.42, "segregation_on_the_coarser_mesh_eV": 0.022}}, {"height_ang": -3.1, "segregation_energy_eV": {"r2SCAN": -0.001, "PBEsol": 0.0, "RPBE": 0.004}, "r2SCAN": {"without_the_guest": {"stacking": "cubic", "neighbours_ang": "12 Cu at 2.528", "bader_charge_e": 0.0}, "neighbours_ang": "9 Cu at 2.556, 3 Cu at 2.566", "move_off_the_site_ang": 0.01, "bader_charge_e": -0.42, "segregation_on_the_coarser_mesh_eV": 0.0}}, {"height_ang": -5.17, "segregation_energy_eV": {"r2SCAN": -0.011, "PBEsol": -0.01, "RPBE": -0.006}, "r2SCAN": {"without_the_guest": {"stacking": "cubic", "neighbours_ang": "12 Cu at 2.528", "bader_charge_e": 0.0}, "neighbours_ang": "6 Cu at 2.556, 6 Cu at 2.561", "move_off_the_site_ang": 0.0, "bader_charge_e": -0.42, "segregation_on_the_coarser_mesh_eV": -0.007}}, {"height_ang": -9.3, "segregation_energy_eV": {"r2SCAN": -0.001}, "r2SCAN": {"without_the_guest": {"stacking": "cubic", "neighbours_ang": "12 Cu at 2.528", "bader_charge_e": 0.0}, "neighbours_ang": "6 Cu at 2.556, 6 Cu at 2.562", "move_off_the_site_ang": 0.0, "bader_charge_e": -0.42, "segregation_on_the_coarser_mesh_eV": -0.001}}, {"height_ang": 11.36, "role": "the reference", "stands_at_eV": 0.0, "r2SCAN": {"without_the_guest": {"stacking": "cubic", "neighbours_ang": "12 Cu at 2.528", "bader_charge_e": 0.0}, "neighbours_ang": "6 Cu at 2.556, 6 Cu at 2.562", "move_off_the_site_ang": 0.0, "bader_charge_e": -0.42}}], "change_in_the_fault's_energy_for_each_percent_of_those_sites_mJ_per_m2": {"about": "It's an estimate for dilute guests spread at random, with no segregation. One part sums the energies on the 6 atomic planes of Cu nearest the fault, and is uncertain by about 0.9, from the reference alone. The other is from the fault's own stress, as each per cent changes the lattice by +0.087%, taken as alike along all axes.", "r2SCAN": 0.7, "its_parts": {"from_the_sites": 0.4, "from_the_lattice": 0.3}}, "relaxation_volume_at_the_reference_from_the_cell's_pressure_r2SCAN_ang3": 3.0, "clean_fault_r2SCAN": {"energy_mJ_per_m2": 50.4, "expansion_along_the_normal_ang": 0.01, "volume_for_each_site_ang3": 11.43}, "perfect_crystal_r2SCAN": {"space_group": "Fm-3m (225)", "unstrained_cell_to_which_the_indices_refer": {"a_ang": 3.576, "b_ang": 3.576, "c_ang": 3.576, "alpha": 90.0, "beta": 90.0, "gamma": 90.0}, "bulk_modulus_at_fixed_shape_and_sites_GPa": 162}, "structures_r2SCAN": {"about": "The atoms are those nearest the guest, in Å from it, with z along the fault's normal.", "cell_ang": [[7.585, -4.379, 0.0], [0.0, 8.759, 0.0], [0.0, 0.0, 22.719]], "at_a_height_of_-1.04_ang": ["Rh 0.000 0.000 0.000", "Cu 1.288 2.209 0.009", "Cu 2.557 0.011 0.009", "Cu -1.269 -2.220 0.009", "Cu 1.269 -2.220 0.009", "Cu -2.557 0.011 0.009", "Cu -1.288 2.209 0.009", "Cu 1.279 0.739 -2.094", "Cu 0.000 -1.477 -2.094", "Cu -1.279 0.739 -2.094", "Cu 1.275 0.736 2.111", "Cu 0.000 -1.472 2.111", "Cu -1.275 0.736 2.111", "Cu -2.521 -1.456 -2.058", "Cu 2.521 -1.456 -2.058", "Cu 0.000 2.911 -2.058", "Cu -2.524 -1.457 2.084", "Cu 2.524 -1.457 2.084", "Cu 0.000 2.915 2.084", "Cu 0.000 0.000 4.159", "Cu -3.780 -2.183 0.010", "Cu 0.000 4.365 0.010", "Cu 3.780 -2.182 0.010", "Cu 1.262 -3.658 -2.064", "Cu -2.537 2.922 -2.064", "Cu -1.265 -0.731 -4.138", "Cu 0.000 1.461 -4.138", "Cu 1.265 -0.731 -4.138", "Cu 1.264 -3.656 2.090", "Cu -2.534 2.922 2.090"], "at_the_reference": ["Rh 0.000 0.000 0.000", "Cu 1.278 2.213 0.000", "Cu 2.556 0.000 0.000", "Cu -1.278 -2.213 0.000", "Cu 1.278 -2.213 0.000", "Cu -2.556 0.000 0.000", "Cu -1.278 2.213 0.000", "Cu 1.279 0.738 -2.093", "Cu -1.279 -0.738 2.093", "Cu 1.279 -0.738 2.093", "Cu 0.000 -1.477 -2.093", "Cu 0.000 1.477 2.093", "Cu -1.279 0.738 -2.093", "Cu 2.526 1.458 2.068", "Cu -2.526 -1.458 -2.068", "Cu 0.000 -2.917 2.068", "Cu 2.526 -1.458 -2.068", "Cu -2.526 1.458 2.068", "Cu 0.000 2.917 -2.068", "Cu 3.793 2.190 0.000", "Cu 0.000 4.379 0.000", "Cu 3.793 -2.190 0.000", "Cu 2.534 -2.923 2.071", "Cu 1.264 -3.656 -2.071", "Cu -1.264 3.656 2.071", "Cu -2.534 2.923 -2.071", "Cu 1.265 0.730 4.141", "Cu -1.265 -0.730 -4.141", "Cu 0.000 -1.461 4.141", "Cu 1.265 -0.730 -4.141"]}, "run_times": ["r²SCAN relaxation of the perfect crystal, in the DFT code (1 atoms): 12 s on 8 vCPUs (AMD EPYC).", "r²SCAN relaxation of a fault, with single points of it and of the perfect crystal, in the DFT code (11 atoms): 221 s on 16 vCPUs (AMD EPYC).", "a search of a guest's sites and forms on the learned potential PET-MAD (132 atoms): 56 s on 16 vCPUs (AMD EPYC).", "r²SCAN runs of the wide cell without a guest, in the DFT code, 2 runs (132 atoms): 44 to 160 s each on 16 vCPUs (AMD EPYC).", "r²SCAN relaxation and single point of a guest at one site, in the DFT code, 5 runs (132 atoms): 604 to 1,301 s each on 16 vCPUs (AMD EPYC).", "PBEsol search for the perfect crystal's volume, in the DFT code (1 atoms): 4 s on 8 vCPUs (AMD EPYC).", "PBEsol single points on r²SCAN's structures, in the DFT code, 4 runs (132 atoms): 264 to 562 s each on 16 vCPUs (AMD EPYC).", "RPBE search for the perfect crystal's volume, in the DFT code (1 atoms): 6 s on 8 vCPUs (AMD EPYC).", "RPBE single points on r²SCAN's structures, in the DFT code, 4 runs (132 atoms): 229 to 418 s each on 16 vCPUs (AMD EPYC)."]}